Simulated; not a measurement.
{"formula": "K2Mg2SeS2", "space_group": "C2/m", "property": "band gap", "method": {"name": "HSE06, without phonons or spin–orbit coupling, but for the values that name the coupling", "program": "dft", "known_error": "In our tests on 150 semiconductors to which it gave 1 to 4 eV, HSE06 missed the measured gap by 0.3 eV on average, and was up to about 1 eV too narrow in ionic ones."}, "notes": ["Coordinates of k are in the reciprocal axes of the conventional cell."], "values": {"band_gap_eV": 2.73, "gap_type": "indirect", "valence_top_at": "zone-boundary point k = (0, 0, 0.5)", "conduction_bottom_at": "Γ", "least_direct_gap_eV": 2.78, "least_direct_gap_at": "Γ", "band_gap_with_spin_orbit_eV": 2.72}, "structure": {"cell": {"a": 13.903, "b": 4.053, "c": 8.061, "beta": 124.34}, "sites": [["K", "4i", 0.4417, 0, 0.2377], ["Mg", "4i", 0.1973, 0, 0.317], ["Se", "2a", 0, 0, 0], ["S", "4i", 0.1826, 0, 0.6131]], "relaxed_in": "r²SCAN+rVV10", "starting_structure": "a calculated one from the Alexandria database"}, "ground_state": {"method": "r²SCAN+rVV10", "program": "dft", "energy_above_hull_meV_per_atom": 42, "band_gap_eV": 2.25, "magnetic_order": "none"}, "notes_on_the_results": {"notes": ["The gap with spin–orbit coupling is HSE06's, less the 0.01 eV that the coupling takes from the gap in r²SCAN on this structure."]}, "run_times": {"this_property": ["HSE06 single point with band energies (7 atoms, 54 k-points, bands at 2 k-points): 11 s on 16 vCPUs (Intel Xeon).", "r²SCAN single point, 2 runs (7 atoms): 10 s (48 k-points) and 18 s (225 k-points) on 4 vCPUs (Intel Xeon).", "r²SCAN single point with band energies, 2 runs (7 atoms, 48 k-points): 11 s (bands at 20 k-points) and 24 s (bands at 103 k-points) on 4 vCPUs (Intel Xeon).", "r²SCAN+SOC single point with band energies (7 atoms, 48 k-points, with a search for the band edges over many further k-points): 8 s on 16 vCPUs (Intel Xeon).", "Together these used 9.3 vCPU-minutes.", "Of these, the runs added for a study of the band edges with spin–orbit coupling (methods run: r²SCAN, r²SCAN+SOC) used 6.3 vCPU-minutes.", "A calculation may also rest on runs that weren't added for it."]}}